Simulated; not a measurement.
{"formula": "Mg9Pd11Ga4", "space_group": "Cmmm", "property": "plasma frequency and Fermi velocity", "method": {"name": "r²SCAN", "program": "The DFT code and BoltzTraP2 26.3.1", "known_error": "In our tests on 28 metals, its plasma frequencies missed the measured ones by 13% in the median and were mostly too high, most of all in the magnets Fe and FeSn, at 1.7 and 2.6 times the measured."}, "notes": ["BoltzTraP2 interpolated the bands from 4652 irreducible k-points. The sums over the Fermi surface are at 300 K, without spin–orbit coupling. The plasma frequency is Drude's, unscreened. All electrons are taken to have one mean free path λ, which isn't calculated. Correlations that make electrons heavier are left out."], "structure": {"cell": {"a": 12.999, "b": 19.532, "c": 2.99}, "sites": [["Mg", "2a", 0, 0, 0], ["Mg", "8p", 0.1134, 0.2427, 0], ["Mg", "8p", 0.126, 0.4197, 0], ["Pd", "2c", 0.5, 0, 0.5], ["Pd", "4h", 0.2142, 0, 0.5], ["Pd", "4j", 0, 0.1332, 0.5], ["Pd", "4j", 0, 0.3356, 0.5], ["Pd", "8q", 0.2349, 0.3257, 0.5], ["Ga", "8p", 0.1542, 0.0993, 0]], "relaxed_in": "r²SCAN", "starting_structure": "a calculated one from the Alexandria database"}, "values": {"plasma_frequency_eV": 4.7, "rms_fermi_velocity_1e5_m_per_s": 6.64, "resistivity_times_mean_free_path_1e-16_ohm_m2": 17.0, "lowest_plasma_frequency_eV": 4.45, "highest_plasma_frequency_eV": 4.83, "resistivity_times_mean_free_path_along_best_axis_1e-16_ohm_m2": 15.9, "resistivity_times_mean_free_path_along_worst_axis_1e-16_ohm_m2": 17.9}, "ground_state": {"method": "r²SCAN", "program": "dft", "energy_above_hull_meV_per_atom": 21, "magnetic_order": "none"}, "notes_on_the_results": {"notes": ["The plasma frequency is 4.83 eV along a, 4.82 along b and 4.45 along c, with a root mean square of 4.70. On their own k-mesh, these sums have 0.30 states per eV and atom at the Fermi level.", "The resistivity times λ is 15.9 × 10⁻¹⁶ Ω m² along c, 17.4 along b and 17.9 along a, with a harmonic mean of 17.0."]}, "run_times": {"this_property": ["r²SCAN single point with band energies, 21 runs (24 atoms, 126 k-points): from 10 s (bands at 42 k-points) to 2.0 min (bands at 582 k-points) on 16 vCPUs, summing to 22 min.", "BoltzTraP2, band interpolation and Boltzmann transport, 5 runs (24 atoms, 11 bands): from 7 s (42 irreducible k-points) to 26 s (1,712 irreducible k-points) on 4 vCPUs (AMD EPYC), summing to 61 s.", "BoltzTraP2, band interpolation and Boltzmann transport (24 atoms, 11 bands, 4,652 irreducible k-points): 80 s on 32 vCPUs (AMD EPYC).", "Together these used 6.6 vCPU-hours."]}}